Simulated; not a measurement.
{"formula": "AgAuGa", "space_group": "P-6m2", "property": "optical response and colour of a metal", "method": {"name": "r²SCAN", "program": "dft", "known_error": "In our tests on 21 metals, its reflectance near 633 nm missed the measured one by 4 percentage points in the median, but by 19 to 28 in copper, TiN and AuAl₂, and in an earlier test by 38 in VN."}, "notes": ["The spectrum is that of independent particles, without local fields or spin–orbit coupling. The free electrons' damping isn't calculated, but taken as 0.1 eV. The transitions between bands are smeared by 0.1 eV, and their lifetimes, which would smooth peaks and dips, are left out.", "A reflectance is a flat surface's at normal incidence, and the colour is that of its mirror reflection in daylight. They and ε are means over polarisations. The film is free-standing and has that mean ε, and the sunlight is AM1.5G. The sphere is far smaller than the wavelength, and a value for a range is a mean over photon energy.", "r²SCAN puts the filled d bands of Ag and Au too high, so any transitions from them begin too low, in a true metal by some tenths of an eV.", "The lowest plasmon is taken as the first energy at which ε₁ rises through zero with an ε₂ under 2, or under 5 if that zero is sharp. The strongest peak of energy loss can lie far higher. Over 8 eV ε₁ often grazes zero, so the plasmon can be many eV wide, and another zero could have counted. Its energy hasn't been tested against measurement."], "values": {"unscreened_plasma_energy_of_free_electrons_eV": 7.27, "least_unscreened_plasma_energy_over_polarisations_eV": 6.35, "polarisation_of_plasmon_and_onset": "across c", "lowest_plasmon_eV": 12.28, "interband_onset_eV": null, "reflectance_percent": {"450 nm": 71, "550 nm": 73, "633 nm": 73, "650 nm": 73}, "permittivity_at_633_nm": {"ε1": -19, "ε2": 21}, "interband_ε2": {"0.5 eV": 40, "0.75 eV": 44, "1 eV": 51, "1.25 eV": 32, "1.5 eV": 29, "2 eV": 19, "3 eV": 9.1, "5 eV": 4.0}, "plasmonic_quality_−ε1/ε2_at_633_nm": 0.89, "colour_CIELAB": {"L*": 88, "a*": 0, "b*": 1, "C*": 1}, "sunlight_absorbed_by_an_opaque_piece_percent": 24, "daylight_through_a_10_nm_film_percent": 21, "width_of_hyperbolic_range_eV": 0.0, "absorption_of_a_small_sphere_in_water_um2_per_um3": {"400 to 700 nm": 13, "700 to 1350 nm": 3.0}, "mean_interband_ε2_from_800_to_2500_nm": 40}, "structure": {"cell": {"a": 4.492, "c": 2.952}, "sites": [["Ag", "1a", 0, 0, 0], ["Au", "1d", "1/3", "2/3", 0.5], ["Ga", "1f", "2/3", "1/3", 0.5]], "relaxed_in": "r²SCAN", "starting_structure": "a calculated one from the Alexandria database"}, "ground_state": {"method": "r²SCAN", "program": "dft", "energy_above_hull_meV_per_atom": 54, "magnetic_order": "none"}, "notes_on_the_results": {"notes": ["The free electrons' plasma energy is 7.27 eV (7.7 across c and 6.3 along c). The plasmon is given for light polarised across c, where the crystal conducts best. With the transitions between bands, the lowest plasmon lies at 12.28 eV, where that polarisation's ε₁ rises through zero and ε₂, with the free electrons' part, is 1.5.", "Up to 8 eV, the mean ε₂ of the transitions between bands has a local peak of 52 at 1.0 eV. For light polarised across c, the ε₂ of the transitions between bands is already over 1 at 0.3 eV, the lowest energy that is looked at, so no onset is given. A clear window, in which it stays under 1 just above the plasmon, is looked for only where the plasmon lies under 5 eV.", "At 633 nm, by axis, ε is −13 + 20i across c and −30 + 23i along c. Depending on the polarisation, it reflects 69% across c and 82% along c, a contrast of 13 points.", "The absorption of a small sphere of it in water has no strong, clear peak between 0.5 and 5 eV, but rises to 105 μm² per μm³ by 5 eV. The sphere's plasmon needs ε₁ near −3.5 and a small ε₂."]}, "run_times": {"this_property": ["r²SCAN single point with independent-particle optics (3 atoms, 1,500 k-points, 43 bands, k·p interpolation between the k-points): 28 s on 4 vCPUs (AMD EPYC)."]}}